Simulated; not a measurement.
{"formula": "La2Pd5Cu2In", "space_group": "P4/mbm", "property": "optical response and colour of a metal", "method": {"name": "r²SCAN", "program": "dft", "known_error": "In our tests on 21 metals, its reflectance near 633 nm missed the measured one by 4 percentage points in the median, but by 19 to 28 in copper, TiN and AuAl₂, and in an earlier test by 38 in VN."}, "notes": ["The spectrum is that of independent particles, without local fields or spin–orbit coupling. The free electrons' damping isn't calculated, but taken as 0.1 eV. The transitions between bands are smeared by 0.1 eV, and their lifetimes, which would smooth peaks and dips, are left out.", "A reflectance is a flat surface's at normal incidence, and the colour is that of its mirror reflection in daylight. They and ε are means over polarisations. The film is free-standing and has that mean ε, and the sunlight is AM1.5G. The sphere is far smaller than the wavelength, and a value for a range is a mean over photon energy.", "r²SCAN puts the filled d bands of Cu too high, so any transitions from them begin too low, in a true metal by some tenths of an eV. r²SCAN misplaces the f levels of La, so the transitions from or to them are unreliable.", "The lowest plasmon is taken as the first energy at which ε₁ rises through zero with an ε₂ under 2, or under 5 if that zero is sharp. The strongest peak of energy loss can lie far higher. Over 8 eV ε₁ often grazes zero, so the plasmon can be many eV wide, and another zero could have counted. Its energy hasn't been tested against measurement."], "values": {"unscreened_plasma_energy_of_free_electrons_eV": 2.9, "least_unscreened_plasma_energy_over_polarisations_eV": 2.68, "polarisation_of_plasmon_and_onset": "along c", "lowest_plasmon_eV": 9.31, "interband_onset_eV": null, "reflectance_percent": {"450 nm": 51, "550 nm": 54, "633 nm": 55, "650 nm": 56}, "permittivity_at_633_nm": {"ε1": -0.77, "ε2": 23}, "interband_ε2": {"0.5 eV": 58, "0.75 eV": 42, "1 eV": 35, "1.25 eV": 23, "1.5 eV": 23, "2 eV": 22, "3 eV": 12, "5 eV": 8.2}, "plasmonic_quality_−ε1/ε2_at_633_nm": 0.03, "colour_CIELAB": {"L*": 78, "a*": 0, "b*": 3, "C*": 3}, "sunlight_absorbed_by_an_opaque_piece_percent": 44, "daylight_through_a_10_nm_film_percent": 23, "width_of_hyperbolic_range_eV": 0.0, "absorption_of_a_small_sphere_in_water_um2_per_um3": {"400 to 700 nm": 15, "700 to 1350 nm": 5.0}, "mean_interband_ε2_from_800_to_2500_nm": 35}, "structure": {"cell": {"a": 9.706, "c": 3.879}, "sites": [["La", "4g", 0.1763, 0.6763, 0], ["Pd", "2c", 0, 0.5, 0.5], ["Pd", "8j", 0.0657, 0.2098, 0.5], ["Cu", "4g", 0.3787, 0.8787, 0], ["In", "2a", 0, 0, 0]], "relaxed_in": "r²SCAN", "starting_structure": "a calculated one from the Alexandria database"}, "ground_state": {"method": "r²SCAN", "program": "dft", "energy_above_hull_meV_per_atom": 19, "magnetic_order": "none"}, "notes_on_the_results": {"notes": ["The free electrons' plasma energy is 2.90 eV (2.7 across c and 3.3 along c). The plasmon is given for light polarised along c, where the crystal conducts best. That polarisation's ε₁ first rises through zero at 0.46 eV, but with an ε₂ of 64 that is too damped to count as a plasmon. The lowest zero that is sharp, or has little loss, is the plasmon at 9.31 eV.", "For light polarised along c, the ε₂ of the transitions between bands is already over 1 at 0.3 eV, the lowest energy that is looked at, so no onset is given. A clear window, in which it stays under 1 just above the plasmon, is looked for only where the plasmon lies under 5 eV.", "At 633 nm, by axis, ε is 0.47 + 18i across c and −3.3 + 31i along c. Depending on the polarisation, it reflects 52% across c and 62% along c, a contrast of 10 points.", "The absorption of a small sphere of it in water has no strong, clear peak between 0.5 and 5 eV, but rises to 65 μm² per μm³ by 5 eV. The sphere's plasmon needs ε₁ near −3.5 and a small ε₂.", "From 1.82 eV to 3.54 eV, ε₁ is negative for one polarisation and positive for another, and that is the widest of several such stretches. But to count as hyperbolic it has to be larger in size than ε₂ in both, and no such range is 0.05 eV wide. Within that stretch it comes nearest at 2.84 eV, where ε is 2.8 + 14i across c and −7.5 + 10i along c."]}, "run_times": {"this_property": ["r²SCAN single point with independent-particle optics (20 atoms, 192 k-points, 96-point k-mesh for the optics, 372 bands, k·p interpolation between the k-points): 9.6 min on 4 vCPUs (Intel Xeon)."]}}